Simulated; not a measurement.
{"formula": "RbFeS2", "space_group": "Immm", "property": "altermagnetism and spin splitting", "method": {"name": "r²SCAN+rVV10", "program": "dft", "known_error": "Its classing of a given order agreed with a second analysis for all 137 antiferromagnets in our tests, so it is as sure as the calculated order and structure."}, "notes": ["The remaining notes are on the crystal's structure and ground state.", "A real form can lie above another if it is made at high pressure or temperature. DFT can also misrank two forms, as r²SCAN puts rutile above anatase, and hcp Co above bcc.", "Without a U, the gap in r²SCAN+rVV10 of a compound with moments on an open d shell can be several times too narrow.", "r²SCAN+rVV10 can choose the wrong magnetic order, or give one to a crystal that really has none."], "values": {"is_altermagnet": false, "largest_spin_moment_within_a_sphere_μB": 3.21}, "measured": ["Measured on RbFeS2 (C2/c): ordered moment 1.83 μB (for Fe, moment slightly tilted from chain axis)."], "structure": {"cell": {"a": 5.386, "b": 6.854, "c": 11.232}, "sites": [["Rb", "4i", 0, 0, 0.3282], ["Fe", "4e", 0.2492, 0, 0], ["S", "4g", 0, 0.257, 0], ["S", "4j", 0.5, 0, 0.1583]], "relaxed_in": "r²SCAN+rVV10", "starting_structure": "a calculated one from the Materials Project"}, "ground_state": {"method": "r²SCAN+rVV10", "program": "dft", "energy_above_hull_meV_per_atom": 8, "magnetic_order": "antiferromagnetic"}, "notes_on_the_results": {"notes": ["In the calculated order, spins are opposed in all of the Fe–Fe pairs at 2.68 Å and in all at 2.70 Å. The real crystal's pattern can be another.", "It isn't an altermagnet, since an inversion takes one spin's atoms to the other's, which makes the two spins' bands the same at every k-point. None of the orders that were searched is one.", "The remaining notes are on the crystal's structure and ground state.", "The crystal lies 8 meV per atom above another structure of this formula, one from the Materials Project in space group C2/c."]}}